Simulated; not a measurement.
{"material": "SrRu2Ge2", "space_group": "I4/mmm (139)", "method": "Plane-wave PAW DFT in our DFT code, on a perfect, fully ordered crystal, which may really be disordered, or stable only at another pressure or temperature. The main method, r²SCAN, relaxed it at 0 K within its space group, and searched its primitive cell for a lower electronic or magnetic state. Its Fermi surface is in r²SCAN, PBEsol, LAK (the meta-GGA of Lebeda, Aschebrock and Kümmel), HSE06 and r²SCAN with spin–orbit coupling, all from that structure and any moments, with no further search. Spin–orbit coupling is left out unless it's named. The interpolated bands were cut into sheets at a row of energies, for a thermal mean at 295 K, and Chambers's formula was summed over the electrons' semiclassical orbits on them, without magnetic breakdown. Except in any section on phonons, the scattering isn't calculated. Every state is assumed to have either the same mean free path λ or the same relaxation time, whose size then cancels from the weak-field Hall coefficient.", "definitions": "The Hall tensor R is that of E = (R B) × J, and is negative for electrons. Its mean is a third of its trace. The Hall density is 1/|eR|, from that mean, and counts the carriers only for a single round pocket. ρλ is the resistivity times an equal path, and its mean is that of the mean conductivity. The Hall mobility is the size of the mean R over the mean resistivity, so in an anisotropic metal it mixes directions. It's left out where the anisotropy is extreme, or puts it above the mobility for every choice of axes. The ballistic conductance is per area of the named plane. x lies along a, y in the plane of a and b, and z at right angles to both.", "tests": "Our tests, as shares of a Hall tensor's largest component (or of 0.5e-10 m³/C, if that is more), for assumed scattering: in the main method, finer meshes and sheets moved about 4,000 metals' tensors at 0 K by a median 0.3%, about one in 100 by over 10%, and the worst by 56%. Our own sum over the triangles stands in for the orbits where the usual sheets failed, where ρλ differs over tenfold between directions, or where the tensors at 0 and 295 K lie very far apart. In PBEsol, VASP with BoltzTraP2 repeated 131 cells of up to 8 atoms within a median 2.5% for equal paths and 5% for equal times, though a tenth were over about 20% off, and the worst 73%. The finer settings moved the mean transverse magnetoresistance at 100 T nm by a median 0.3% of itself and up to 20%, where it's over 0.001%. HSE06's k-mesh is twice as coarse as the others', and neither it nor the phonons' meshes were tested.", "lab_check": "Our Hall coefficients missed their lab check, which was fixed beforehand for equal paths. In 15 nonmagnetic compounds at room temperature, two of them silicides and none an aluminide, the main method's differed from the measured ones by a median 59%, with one sign wrong, and 5 of 14 elements' signs were wrong too. For equal times the compounds' differed by 57%, with no sign wrong. With the phonons' own scattering they differed by 39%, with no sign wrong, in the 14 that gave a value. Most of the measurements are of films or were read off figures, and three doubtful ones were left out. Other studies of three of our worst misses, which we looked for only afterwards, differ from those used by up to tenfold and lie nearer to ours, so these figures may overstate our errors up to twofold.", "series": ["Crystals in I4/mmm with 2 Ge, 2 Ru and 1 X in the primitive cell: Hall coefficients", "Crystals in I4/mmm with 2 Ge, 1 Sr and 2 X in the primitive cell: Hall coefficients", "Crystals in I4/mmm with 2 Ru, 1 Sr and 2 X in the primitive cell: Hall coefficients"], "doubts": ["Some of these results are doubtful; see the notes after them."], "with_the_phonons'_scattering": "Its phonons weren't calculated, so its stability is unchecked too.", "Hall_coefficient_at_295_K_for_assumed_scattering_1e-10_m3_C": {"r²SCAN": {"equal_mean_free_paths": {"field along a": -9.21, "field along c": 6.91, "mean": -3.84}, "equal_relaxation_times": {"field along a": -5.42, "field along c": 11.0, "mean": 0.069}}, "PBEsol": {"equal_mean_free_paths": {"field along a": -9.32, "field along c": 8.06, "mean": -3.53}, "equal_relaxation_times": {"field along a": -4.84, "field along c": 12.1, "mean": 0.802}}, "LAK": {"equal_mean_free_paths": {"field along a": -8.93, "field along c": 7.31, "mean": -3.52}, "equal_relaxation_times": {"field along a": -5.17, "field along c": 11.3, "mean": 0.305}}, "HSE06": {"equal_mean_free_paths": {"field along a": -13.2, "field along c": 19.5, "mean": -2.31}, "equal_relaxation_times": {"field along a": -10.2, "field along c": 17.5, "mean": -0.972}}, "r²SCAN with spin–orbit coupling": {"equal_mean_free_paths": {"field along a": -9.79, "field along c": 5.97, "mean": -4.54}, "equal_relaxation_times": {"field along a": -5.57, "field along c": 10.4, "mean": -0.247}}}, "its_mean_for_equal_paths": {"sign": "All 5 methods with a value have it negative, though they share that assumption.", "range_across_methods_1e-10_m3_C": 2.23, "as_percent_of_their_mean_size": 63.0, "equal_times_give_the_opposite_sign_in": ["r²SCAN", "PBEsol", "LAK"]}, "from_that_mean": {"HSE06": {"sign": "as of electrons", "Hall_density_1e22_per_cm3": 2.7, "Hall_density_per_atom": 0.52, "Hall_mobility_for_each_nm_of_path_cm2_V_s": 0.7}, "r²SCAN with spin–orbit coupling": {"sign": "as of electrons", "Hall_density_1e22_per_cm3": 1.38, "Hall_density_per_atom": 0.265, "Hall_mobility_for_each_nm_of_path_cm2_V_s": 1.74}}, "by_band_in_r²SCAN_for_equal_paths": {"about": "The bands near the Fermi level, upwards in energy, but for those with next to no part. Two that a screw axis sticks together on a face of the zone count as one.", "bands": [{"percent_of_the_conductivity": 18.4, "part_of_the_mean_Hall_coefficient_1e-10_m3_C": 2.62}, {"percent_of_the_conductivity": 23.3, "part_of_the_mean_Hall_coefficient_1e-10_m3_C": 2.56}, {"percent_of_the_conductivity": 58.3, "part_of_the_mean_Hall_coefficient_1e-10_m3_C": -8.96}, {"percent_of_the_conductivity": 0.1, "part_of_the_mean_Hall_coefficient_1e-10_m3_C": -0.062}]}, "magnetoresistance": {"about": "The rise of the resistivity in a field, in % and to no finer than 0.001, for equal paths. It depends only on the field times the path. A mean is over fields and currents along x, y and z. These values have no lab check.", "transverse_mean": {"r²SCAN": {"100 T nm": 1.2, "1000 T nm": 36.0}, "PBEsol": {"100 T nm": 1.3, "1000 T nm": 37.0}, "LAK": {"100 T nm": 1.0, "1000 T nm": 35.0}, "HSE06": {"100 T nm": 1.0, "1000 T nm": 36.0}, "r²SCAN with spin–orbit coupling": {"100 T nm": 1.1, "1000 T nm": 37.0}}, "longitudinal_mean": {"r²SCAN": {"100 T nm": 0.16, "1000 T nm": 4.5}, "PBEsol": {"100 T nm": 0.18, "1000 T nm": 5.2}, "LAK": {"100 T nm": 0.14, "1000 T nm": 4.1}, "HSE06": {"100 T nm": 0.11, "1000 T nm": 3.1}, "r²SCAN with spin–orbit coupling": {"100 T nm": 0.15, "1000 T nm": 4.8}}, "in_r²SCAN_at_100_T_nm": {"field along x": {"current along x": 0.19, "current along y": 0.88, "current along z": 1.3}, "field along y": {"current along x": 0.88, "current along y": 0.19, "current along z": 1.3}, "field along z": {"current along x": 1.4, "current along y": 1.4, "current along z": 0.097}}}, "Fermi_surface": {"r²SCAN": {"rho_lambda_1e-16_ohm_m2": {"along a": 25.0, "along c": 28.0, "mean": 25.9}, "mean_speed_1e5_m_s": 4.35, "ballistic_conductance_1e15_S_m2": {"(001)": 0.237, "(100)": 0.283, "(110)": 0.289, "(101)": 0.293, "(111)": 0.293}}, "PBEsol": {"rho_lambda_1e-16_ohm_m2": {"along a": 25.8, "along c": 28.6, "mean": 26.7}, "mean_speed_1e5_m_s": 4.11, "ballistic_conductance_1e15_S_m2": {"(001)": 0.233, "(100)": 0.274, "(110)": 0.28, "(101)": 0.284, "(111)": 0.284}}, "LAK": {"rho_lambda_1e-16_ohm_m2": {"along a": 24.8, "along c": 27.6, "mean": 25.7}, "mean_speed_1e5_m_s": 4.5, "ballistic_conductance_1e15_S_m2": {"(001)": 0.241, "(100)": 0.284, "(110)": 0.289, "(101)": 0.296, "(111)": 0.295}}, "HSE06": {"rho_lambda_1e-16_ohm_m2": {"along a": 33.0, "along c": 33.1, "mean": 33.1}, "mean_speed_1e5_m_s": 4.99, "ballistic_conductance_1e15_S_m2": {"(001)": 0.2, "(100)": 0.214, "(110)": 0.221, "(101)": 0.226, "(111)": 0.226}}, "r²SCAN with spin–orbit coupling": {"rho_lambda_1e-16_ohm_m2": {"along a": 24.7, "along c": 29.6, "mean": 26.2}, "mean_speed_1e5_m_s": 4.24, "ballistic_conductance_1e15_S_m2": {"(001)": 0.228, "(100)": 0.284, "(110)": 0.291, "(101)": 0.292, "(111)": 0.294}}}, "at_0_K": {"Hall_coefficient_1e-10_m3_C": {"r²SCAN": {"equal_mean_free_paths": {"field along a": -9.22, "field along c": 6.88, "mean": -3.85}, "equal_relaxation_times": {"field along a": -5.79, "field along c": 11.7, "mean": 0.054}}}, "largest_change_of_a_component_with_finer_meshes_and_sheets_in_r²SCAN": {"equal_mean_free_paths": {"1e-10_m3_C": 0.007, "percent_of_the_largest_component": 0.1}, "equal_relaxation_times": {"1e-10_m3_C": 0.013, "percent_of_the_largest_component": 0.1}}}, "copper_calculated_likewise": {"Hall_coefficient_at_295_K_1e-10_m3_C": {"with_the_phonons'_scattering": {"r²SCAN": -0.399, "PBEsol": -0.389, "RPBE": -0.477}, "equal_mean_free_paths": {"r²SCAN": -0.357, "PBEsol": -0.358, "LAK": -0.35, "HSE06": -0.375}, "equal_relaxation_times": {"r²SCAN": -0.452, "PBEsol": -0.453, "LAK": -0.444, "HSE06": -0.472}}, "transverse_magnetoresistance_at_100_T_nm_percent": {"r²SCAN": 0.027, "PBEsol": 0.027, "LAK": 0.027, "HSE06": 0.028}}, "structure_in_r²SCAN": {"conventional_cell": {"lengths_A": [4.3183, 4.3183, 10.3356], "angles_deg": [90.0, 90.0, 90.0]}, "primitive_vectors_A": [[-2.1592, 2.1592, 5.1678], [2.1592, -2.1592, 5.1678], [2.1592, 2.1592, -5.1678]], "fractional_sites": [["Sr", 0.0, 0.0, 0.0], ["Ru", 0.75, 0.25, 0.5], ["Ru", 0.25, 0.75, 0.5], ["Ge", 0.3577, 0.3577, 0.0], ["Ge", 0.6423, 0.6423, 0.0]]}, "notes_on_the_results": {"doubts": ["The mean Hall coefficient's sign depends on the scattering: r²SCAN's for equal paths is the opposite of that for equal times, and so may be wrong."]}, "run_times": ["r²SCAN relaxation of the crystal, with a search for lower electronic states, in our DFT code (5 atoms): 636 s on 32 vCPUs (Intel Xeon).", "r²SCAN Fermi sheets at 295 K, with their orbits in a magnetic field, in our DFT code (5 atoms): 139 s on 16 vCPUs (Intel Xeon).", "r²SCAN Fermi sheets at 0 K, with their orbits in a magnetic field, in our DFT code, 2 runs (5 atoms): 24 to 32 s each on 16 vCPUs (AMD EPYC, Intel Xeon).", "PBEsol Fermi sheets at 295 K, with their orbits in a magnetic field, in our DFT code (5 atoms): 59 s on 16 vCPUs (Intel Xeon).", "LAK Fermi sheets at 295 K, with their orbits in a magnetic field, in our DFT code (5 atoms): 44 s on 16 vCPUs (AMD EPYC).", "HSE06 Fermi sheets at 295 K, with their orbits in a magnetic field, in our DFT code (5 atoms): 139 s on 16 vCPUs (AMD EPYC 9755).", "r²SCAN with spin–orbit coupling Fermi sheets at 295 K, with their orbits in a magnetic field, in our DFT code (5 atoms): 151 s on 16 vCPUs (Intel Xeon)."]}